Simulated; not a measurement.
{"formula": "Sm2Mn12P7", "space_group": "P-6", "property": "altermagnetism and spin splitting", "method": {"name": "r²SCAN", "program": "our DFT code", "known_error": "Its classing of a given order agreed with a second analysis for all 137 antiferromagnets in our tests, so it is as sure as the calculated order and structure."}, "notes": ["The class leaves out the moments of the 4f electrons that are held in the core, and so holds only while those have no order of their own.", "The remaining notes are on the crystal's structure and ground state.", "Sm is calculated as trivalent, with its 4f electrons held in the core, so their moment and levels are left out. Its PAW file is pslibrary's, regenerated with an added f projector that was set by agreement with VASP.", "r²SCAN can give a metal moments that are too large, or that the real one lacks, and can choose the wrong order.", "r²SCAN's large moments on Mn made several metals' volumes over 5% too large in our tests."], "caution": "The crystal's structure or ground state is in some doubt; see the notes after the results.", "structure": {"cell": {"a": 9.708, "c": 3.717}, "sites": [["Sm", "1a", 0, 0, 0], ["Sm", "1d", "1/3", "2/3", 0.5], ["Mn", "3j", 0.0978, 0.3821, 0], ["Mn", "3j", 0.3929, 0.217, 0], ["Mn", "3k", 0.05, 0.7635, 0.5], ["Mn", "3k", 0.5377, 0.106, 0.5], ["P", "1e", "2/3", "1/3", 0], ["P", "3j", 0.0805, 0.6213, 0], ["P", "3k", 0.2518, 0.0447, 0.5]], "relaxed_in": "r²SCAN", "starting_structure": "a calculated one from the Materials Project"}, "values": {"is_altermagnet_without_4f_moments": false, "largest_spin_moment_within_a_sphere_without_4f_moments_μB": 3.78}, "ground_state": {"method": "r²SCAN", "program": "our DFT code", "energy_above_hull_meV_per_atom": 0, "magnetic_order_without_4f_moments": "antiferromagnetic"}, "notes_on_the_results": {"notes": ["In the calculated order, spins are opposed in all of the Mn1–Mn2 pairs at 2.69 Å and in none of the Mn2–Mn3 pairs at 2.69 Å. An element's sites are numbered as they come in the structure. The real crystal's pattern can be another.", "It isn't an altermagnet, since a translation takes one spin's atoms to the other's, which makes the two spins' bands the same at every k-point. None of the orders that were searched is one.", "The remaining notes are on the crystal's structure and ground state.", "A non-collinear magnetic order, of which none was calculated, is likely to be lower.", "In its magnetic order, a distortion strains the crystal by up to 0.2% and shifts atoms by up to 0.04 Å, which is averaged out in the structure that is given."]}}